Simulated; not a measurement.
{"material": "amorphous Hf₇₈Zr₂₂ oxide", "nominal_atomic_percent": {"Hf": 26.0, "O": 66.67, "Zr": 7.33}, "how_its_cells_were_made": "The learned potential PET-MAD-S 1.6 cooled 6 melts of about 100 atoms (starting temperature 4100 to 4400 K) at 91 to 290 K/ps, with its pressure corrected to DFT's, to 45% of their starting temperature, and then to 300 K in a few ps. VASP, in r²SCAN+rVV10 without spin, then relaxed each glass's atoms and volume at 0 K. Springs kept the hot anions from pairing. So fast a quench leaves more disorder than a real glass has, and the composition may really crystallise or unmix.", "cell": "Number 6 of 6. One cell's values scatter about the glass's.", "atoms_in_the_cell": {"Hf": 26, "O": 66, "Zr": 7}, "structure": {"method": "A learned potential's quench, last relaxed in r²SCAN+rVV10 by our DFT code.", "cubic_cell_side_angstrom": 10.814, "positions_angstrom": {"Hf": [[4.65, 6.68, 10.72], [2.79, 8.67, 2.37], [2.17, 8.11, 8.26], [9.15, 5.82, 10.73], [7.6, 2.79, 7.01], [5.07, 6.09, 3.94], [0.64, 10.42, 5.05], [10.22, 7.81, 2.48], [7.54, 4.18, 2.79], [1.42, 6.24, 0.12], [4.54, 2.82, 4.67], [10.0, 2.24, 3.58], [10.06, 5.09, 5.39], [4.38, 5.67, 7.08], [0.26, 2.8, 10.3], [3.95, 3.42, 0.88], [6.04, 8.74, 8.86], [7.05, 3.35, 10.41], [9.68, 8.24, 7.82], [4.72, 2.76, 8.07], [5.17, 10.16, 4.23], [8.44, 0.16, 5.66], [7.47, 7.77, 5.06], [1.54, 3.2, 6.7], [6.87, 7.96, 1.96], [6.41, 1.12, 1.86]], "O": [[10.58, 0.82, 10.25], [7.22, 6.23, 3.53], [5.77, 2.32, 6.28], [9.39, 9.62, 9.29], [8.03, 2.17, 2.75], [4.46, 1.19, 0.89], [6.08, 4.42, 7.46], [2.23, 2.6, 0.3], [8.48, 8.38, 3.45], [0.57, 7.54, 7.08], [3.3, 2.21, 6.28], [3.13, 7.11, 6.71], [8.31, 2.12, 5.3], [0.93, 2.82, 8.47], [7.39, 5.17, 9.67], [10.77, 6.62, 4.22], [2.01, 9.3, 6.17], [0.04, 3.11, 5.3], [4.12, 9.14, 8.46], [5.43, 6.72, 8.63], [9.29, 4.26, 3.72], [6.41, 9.98, 2.2], [1.17, 0.93, 6.5], [9.06, 2.82, 9.58], [4.96, 3.78, 9.97], [1.95, 10.01, 9.04], [3.93, 8.48, 0.65], [10.63, 6.09, 1.42], [1.18, 1.13, 3.82], [3.95, 4.83, 5.22], [2.93, 6.72, 9.53], [6.33, 7.87, 10.68], [5.88, 10.38, 9.91], [0.54, 7.8, 9.63], [3.16, 7.13, 3.7], [6.95, 9.77, 5.28], [8.38, 0.88, 7.53], [2.11, 10.48, 0.9], [3.42, 10.34, 3.21], [8.35, 4.33, 0.98], [5.56, 1.27, 3.76], [6.01, 3.26, 1.43], [4.41, 10.53, 5.96], [1.15, 5.2, 6.07], [8.87, 6.79, 6.13], [9.71, 0.28, 4.13], [9.09, 6.64, 8.84], [0.19, 2.34, 1.79], [5.42, 6.34, 1.79], [8.7, 4.46, 6.9], [0.15, 4.87, 10.16], [7.56, 1.34, 0.27], [1.33, 7.96, 1.24], [9.86, 9.64, 6.23], [7.48, 8.28, 7.5], [8.56, 7.33, 1.1], [3.15, 5.33, 0.83], [5.62, 8.14, 3.79], [5.82, 4.12, 3.86], [3.29, 4.2, 7.82], [10.13, 9.54, 1.44], [3.79, 1.14, 8.79], [1.05, 8.83, 3.73], [3.4, 2.81, 2.86], [6.62, 2.19, 8.77], [5.97, 6.53, 5.86]], "Zr": [[2.91, 0.13, 7.16], [1.64, 7.24, 5.24], [0.37, 9.68, 10.66], [7.46, 5.97, 7.74], [3.88, 10.53, 10.3], [2.08, 1.36, 2.1], [8.66, 0.76, 9.53]]}}, "density": {"method": "The volume that VASP's r²SCAN+rVV10 gave after the learned potential's quench.", "known_error": "It was 4% from the measured density (root mean square) in 45 oxide glasses and dense films.", "g_per_cm3": 8.32}, "thermal_conductivity": {"method": "Calculated by the harmonic theory of Allen and Feldman, in r²SCAN+rVV10 without spin, by our plane-wave PAW DFT code. That relaxed the cell's atoms again at its volume, to 0.003 eV/Å, and found its force constants by perturbation theory, at 500 eV and Γ. They were interpolated to 4×4×4 wavevectors, with the long-ranged forces of the Born charges. A mode's diffusivity sums its couplings to the others by the heat flux, and we gave that sum's delta function a Gaussian's standard deviation of 1.1 meV, which is four spacings of the lower half of the modes. The modes have Bose–Einstein statistics, and the structure is frozen at every temperature. Anharmonicity, the long free paths of sound waves, any electrons' heat and a film's interfaces are left out.", "known_error": "It usually reads low, and it failed its check on films. For about 55 bulk oxide glasses at room temperature, it gave a median 0.8 of the measured value, and 0.65 to 1.1 for eight in ten. About a quarter of those were measured as diffusivities, which we multiplied by our own heat capacities. For 19 oxide and nitride films the median was 0.8 too, but that range was 0.5 to 1.6, and it predicted the changes between one laboratory's films no better than assuming none. In–Zn and In–Ga–Zn oxides read 0.45 to 0.75, and no oxide of Hf or Zr could be checked. Other temperatures are nearly unchecked, and the cold values can be much lower still, as Si₃N₄'s was at 100 K.", "at_300_k_w_per_m_k": 0.832, "along_x_y_and_z_at_300_k_w_per_m_k": [0.811, 0.835, 0.85], "by_temperature_w_per_m_k": {"100 K": 0.394, "150 K": 0.555, "200 K": 0.678, "250 K": 0.767, "300 K": 0.832, "400 K": 0.913, "500 K": 0.958, "600 K": 0.985}}, "dielectric_response": {"method": "Perturbation theory in r²SCAN+rVV10 by our DFT code, on a shifted 2×2×2 mesh, with the ions' part from the harmonic modes at Γ. One soft mode can dominate that part in a cell.", "known_error": "These weren't themselves checked against measurements. In 356 oxide cells both constants were a median 2% above those of a method in VASP, whose static constant erred by about 25% against measured oxides. That one was 1.6 to 1.8 times too high for five of nine films with much La or Zr, and only 0.4 to 0.6 of the four highest measured constants, those of Nb₂O₅, SrTa₂O₆, LaLuO₃ and a bismuth borate.", "electronic_dielectric_constant": 4.33, "static_dielectric_constant": 18.1, "mean_born_charges_e": {"Hf": 4.98, "O": -2.49, "Zr": 5.02}}, "notes_on_the_results": {"remarks": ["1 of the 6 melts showed Bragg peaks at first, and ended amorphous only when cooled again, faster."]}, "run_times": ["r²SCAN+rVV10 relaxation, perturbation theory with a field and Allen–Feldman sums in our DFT code (99 atoms): 782 s on 16 vCPUs (AMD EPYC)."]}